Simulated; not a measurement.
{"formula": "BaSiF6", "space_group": "R-3m", "property": "point defect", "of": {"defect": "Al on Si's site"}, "method": {"name": "HSE06 supercell at one k-point, with the atoms held where r²SCAN left them after a search in PBEsol, and corrected for its size", "program": "VASP 6.6.1, with our DFT code for the band gap and the permittivities, and pydefect 0.10.1 for the correction", "known_error": "Only two deep acceptors' levels were checked, which were 0.06 and 0.13 eV deeper than measured; it binds localised holes less deeply than our study in r²SCAN, by up to 2 eV in the widest gaps."}, "notes": ["Charges from +1 to −1 were calculated, in a supercell of 64 atoms whose images lie 9.5 Å apart. There, at one mean-value k-point, away from Γ, VASP relaxed eight defect structures with PBEsol, and then, with r²SCAN, the best at each charge that the defect held. A relaxation stops, often at its first step in the second functional, once it is predicted to gain under 4 meV more in the first or 8 meV in the second, and that gain is counted. One that runs out of steps may have up to 50 meV left. The size correction (after Kumagai and Oba) uses a static permittivity of 7.1 to 7.4 by axis.", "Only the nearest neighbours are listed, so longer bonds may be left out.", "The remaining notes are on the crystal's structure and ground state.", "The gap of a halide in r²SCAN is typically 25 to 35% too narrow, by our tests."], "caution": "Some of these results are doubtful; see the notes after them.", "values": {"host_band_gap_eV": 10.16, "stable_charges": [0, -1], "further_charges_may_be_stable": true, "transition_levels": [{"charges": "0/-1", "above_valence_band_eV": 1.09, "below_conduction_band_eV": 9.07}]}, "structure": {"cell": {"a": 7.199, "c": 6.981}, "sites": [["Ba", "3a", 0, 0, 0], ["Si", "3b", 0, 0, 0.5], ["F", "18h", 0.1099, 0.8901, 0.643]], "relaxed_in": "r²SCAN", "starting_structure": "a measured one from the Crystallography Open Database"}, "ground_state": {"method": "r²SCAN", "program": "our DFT code", "energy_above_hull_meV_per_atom": 0, "magnetic_order": "none"}, "notes_on_the_results": {"notes": ["VASP then ran HSE06 on two of the defect's structures and on the perfect cell, with the atoms held. Those are the states that were stable in r²SCAN or might become so, and the hybrid hasn't tested any other charge. The valence-band top is the perfect cell's highest level, moved by r²SCAN's step from its k-point to the true top, and the gap of 10.2 eV is HSE06's by our DFT code.", "As the Fermi level rises through the gap, the defect's charge goes from 0 to −1. (0/−1) lies 1.09 eV above the valence-band top and 9.07 eV below the conduction-band bottom. No positive state was found to be stable in the gap (but no starting structure put a second hole into the first one's distortion).", "Counting from the valence-band top, the study from r²SCAN's energies, in the same gap, has (0/−1) at 2.63 eV. That study's energy at a charge of 0 isn't plain r²SCAN's, whose self-interaction tends to spread a carrier. The trapped hole's energy is taken from its orbital, as calculated in the same structure without that carrier.", "At a charge of −1, it has 6 F at 1.81 Å, where Si had 6 F at 1.69 Å. At a charge of 0, with one unpaired electron and 97% of the atoms' spin on two F, it has 6 F at 1.74 to 1.87 Å, where Si had 6 F at 1.69 Å.", "With self-interaction taken out, the study in r²SCAN traps a hole 2.63 eV from the valence-band top, at a charge of 0. Methods can differ by half an eV or more on such a carrier, even on one structure.", "HSE06 often makes so wide a gap too narrow, by a few tenths of an eV or, in the widest, by over 2 eV, so levels may lie further from one edge or both than is given, and one just inside the true gap may be missed."]}, "run_times": {"this_property": ["Our DFT code, r²SCAN single point (8 atoms, 100 k-points): 5 s on 4 vCPUs (AMD EPYC).", "Our DFT code, HSE06 single point (8 atoms, 54 k-points): 10 s on 16 vCPUs (AMD EPYC).", "Our DFT code, r²SCAN single point with band energies (8 atoms, 160 k-points, bands at 4 k-points): 6 s on 4 vCPUs (AMD EPYC).", "Our DFT code, r²SCAN DFPT Γ-point phonons, permittivity and Born charges with their ground state (8 atoms, 100 k-points, further k-points of its own for the field's response): 11 s on 16 vCPUs (AMD EPYC).", "pydefect, finite-size charge corrections, 16 runs: 2 to 3 s each on 4 vCPUs (AMD EPYC), summing to 37 s.", "Its runs, timed or not, include those on the perfect crystal, and the semilocal search for the defect's structures."]}}